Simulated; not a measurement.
{"material": "amorphous SiO₂/largely crystalline HfO₂ with an oxide layer of 75% Sc and 25% Ti", "family": "dipole layers between amorphous silica and largely crystalline hafnia", "design": {"dopant": "Ti", "codopant": "Sc", "share": 75}, "added_cations_1e14_per_cm2": {"Sc": 5.44, "Ti": 1.81}, "method": "Learned potentials made this structure. NEP89 quenched the two films, and PET-MAD relaxed them, and then, with every mass set to 25 u, melted the middle of the stack at 5000 K, held it at 3200 K for 4.5 ps, cooled it to 1400 K in 9 ps and then to 100 K, and relaxed it. r²SCAN at 500 eV (PAW, Γ point, dipole correction) then relaxed it for up to 12 steps, towards 0.12 eV/Å. Atoms tagged 0 stayed where the potentials put them, and those tagged 2 moved as one body. The undoped stacks' and crystalline oxides' values were calculated beforehand in the DFT code, with the same PAW files. A threshold shift is the vacuum step of a blank, which is the same stack with a layer of HfO₂, less this stack's.", "check_against_measurements": "This method missed its check: for six elements, differences between mean shifts were 0.32 V off, where 0.25 was allowed and predicting no change gives 0.44. That supports a large change's direction, and not its size. The other quantities are unchecked. Measured with Sc alone, in other stacks: −0.05 V for a whole film of its oxide, with fixed charge taken out (Adachi et al., ECS Transactions 11(4), 157, 2007). Measured with Ti alone, in other stacks: about +0.25 V for 1 nm of its oxide (Maeng et al., Applied Physics Letters 96, 082905, 2010).", "limits": "There is no silicon channel, gate metal or fixed charge, and the layer was put at the interface by hand. The potentials have no explicit long-range electrostatics. PET-MAD's energies favour large dipoles more than r²SCAN's do, so it probably exaggerates differences between layers. The slab's free faces can set its gap. The melt's height is fixed by an assumed volume for each oxide, which the added thickness mostly repeats.", "note": "This is one small glass. Its step scatters from glass to glass by 0.6 to 1.2 V, depending on the layer, so only the mean of many is a prediction. A state's shares are as the DFT code divides it among the atoms, and another division would give other shares.", "zero_of_the_shifts": "The blank only adds HfO₂ to HfO₂, which should shift nothing, yet its vacuum step lies 0.26 ± 0.05 V from that of the stack with no layer, for an unknown cause. So the zero of these shifts is unsure by about that much, and those from the blank were mostly more negative than the measured ones. This layer's mean shift is negative from the blank and positive from the stack with no layer, so the calculation doesn't show which way it moves a threshold.", "threshold_shift_of_all_cells_V": {"mean": -0.134, "standard_error": 0.06, "cells": 128, "mean_from_the_stack_with_no_layer": 0.131}, "r2SCAN": {"vacuum_step_hafnia_less_silica_eV": -0.673, "slab_gap_eV": 3.351, "highest_filled_state_shares": {"Si": 0.0, "O": 0.95, "Hf": 0.04, "Sc": 0.0, "Ti": 0.0}, "lowest_empty_state_shares": {"Si": 0.0, "O": 0.19, "Hf": 0.04, "Sc": 0.01, "Ti": 0.76}, "threshold_shift_V": -1.302, "largest_force_left_eV_per_angstrom": 0.118, "dopants": {"Sc": {"effective_coordination_number": 4.46, "oxygen_bond_angstrom": 2.042, "share_of_its_oxygens_on_Si": 0.46, "share_of_its_oxygens_on_Hf": 0.58}, "Ti": {"effective_coordination_number": 4.79, "oxygen_bond_angstrom": 1.91, "share_of_its_oxygens_on_Si": 0.2, "share_of_its_oxygens_on_Hf": 0.8}}, "Si_O_Si_bridges": 42, "oxygens_on_one_Si": 12, "O_O_bonds": 0}, "structure_from_the_learned_potentials": {"cell_angstrom": [10.5, 10.5, 29.0], "elements": "Si Si O O O Si O Si Si O O Si O O Si O O O O O O Si O O Si Si Si Si O O O Si O O O O Si O Si O O O O O Si O O O Si O O Si O Si O O Si O O O Si O Si O O O O O Si O Si O O O O Hf O Hf O Hf O O Hf O Hf Hf O O Hf O O O Hf O Hf O Hf O O O Hf O Hf O Hf Hf O Hf O O O O O O O O O O O O Hf O O O O Hf Hf O O Hf O O O Hf Hf Hf O Hf O O Hf O O O O O O O O O O Sc O O O Sc Sc Sc Sc O Sc Ti O O Ti", "tags": "011011000100011110110110101111011001110111111100100100111010000011000100212111112222122221121212211111221112212111212121221212121222212221112211111111111111111111111", "positions_angstrom": [[5.265, 9.789, 6.439], [7.56, 5.741, 9.473], [2.339, 4.337, 13.128], [4.364, 3.748, 6.843], [4.975, 3.964, 10.871], [1.788, 3.774, 14.605], [2.082, 4.79, 7.494], [4.171, 7.804, 8.452], [0.012, 1.104, 7.166], [0.958, 6.59, 13.811], [4.382, 6.175, 8.171], [0.307, 8.926, 6.174], [2.952, 1.602, 7.649], [8.664, 0.263, 11.19], [8.926, 9.154, 11.439], [7.523, 4.014, 14.728], [5.809, 5.807, 15.457], [5.263, 8.869, 7.816], [7.169, 2.414, 10.622], [7.576, 8.414, 12.085], [6.665, 4.502, 8.964], [3.69, 7.837, 11.539], [1.807, 2.932, 9.407], [0.81, 10.486, 6.277], [7.79, 2.335, 14.66], [8.231, 9.89, 6.411], [1.54, 5.757, 12.573], [6.634, 7.112, 11.92], [2.196, 2.25, 14.89], [0.397, 2.714, 17.953], [0.596, 0.721, 8.664], [6.243, 4.893, 14.158], [0.936, 10.356, 14.792], [3.448, 6.298, 5.803], [4.139, 8.991, 5.513], [8.595, 5.213, 10.609], [2.174, 0.734, 14.281], [3.26, 9.288, 12.168], [2.056, 1.378, 8.982], [3.627, 0.146, 14.723], [9.251, 8.381, 10.019], [10.023, 8.922, 12.584], [6.59, 6.713, 10.358], [4.479, 1.232, 11.959], [9.957, 4.348, 10.559], [2.672, 6.63, 11.779], [1.498, 8.148, 5.383], [10.365, 4.466, 8.97], [8.404, 1.851, 11.508], [6.758, 9.815, 5.752], [2.825, 8.132, 7.594], [6.042, 3.302, 9.873], [8.307, 6.558, 8.263], [2.994, 7.885, 5.986], [3.958, 8.078, 9.996], [2.723, 0.465, 10.124], [3.178, 0.366, 11.668], [8.932, 0.849, 6.802], [0.532, 5.133, 11.482], [9.318, 9.075, 5.485], [3.603, 5.219, 7.064], [0.397, 2.699, 7.055], [4.455, 2.186, 7.45], [5.073, 0.924, 6.613], [2.038, 0.987, 12.666], [9.679, 2.825, 11.084], [5.297, 2.321, 8.849], [10.45, 8.149, 7.592], [1.056, 3.74, 8.164], [5.141, 7.707, 12.293], [9.045, 8.014, 8.422], [8.076, 9.159, 7.844], [2.125, 5.822, 23.557], [4.002, 4.93, 17.92], [9.121, 5.822, 23.554], [8.865, 8.912, 18.152], [9.35, 0.58, 17.925], [3.908, 6.188, 19.532], [9.423, 9.395, 16.055], [7.459, 0.898, 19.513], [9.114, 3.012, 23.613], [2.12, 0.571, 23.563], [0.372, 1.863, 23.191], [0.376, 0.61, 21.608], [0.351, 5.77, 15.956], [9.127, 9.701, 22.094], [9.126, 0.573, 23.565], [0.371, 3.336, 21.805], [3.873, 7.112, 23.19], [7.113, 10.079, 18.006], [8.965, 7.31, 19.642], [5.622, 8.262, 23.617], [7.305, 6.176, 19.517], [5.618, 0.571, 23.55], [2.169, 8.803, 18.071], [7.381, 0.604, 21.607], [2.124, 4.449, 22.086], [0.96, 5.332, 17.943], [1.2, 0.071, 17.502], [7.226, 2.424, 18.05], [8.991, 3.466, 18.297], [9.162, 2.09, 19.876], [9.118, 4.447, 22.088], [7.359, 5.858, 21.607], [0.342, 6.428, 19.529], [2.25, 3.642, 18.275], [9.113, 1.864, 15.497], [5.616, 4.451, 22.09], [2.125, 3.014, 23.614], [3.986, 10.152, 17.859], [2.123, 8.264, 23.615], [5.629, 7.277, 19.69], [2.125, 9.994, 19.865], [5.55, 10.004, 19.979], [7.377, 8.582, 21.805], [9.15, 4.792, 19.825], [5.618, 5.82, 23.568], [9.078, 9.931, 19.975], [3.861, 0.602, 21.602], [2.466, 4.66, 15.809], [5.624, 9.693, 22.086], [5.615, 3.012, 23.614], [4.164, 2.381, 17.809], [3.874, 8.578, 21.797], [3.761, 7.384, 14.511], [3.868, 1.862, 23.183], [3.648, 6.356, 16.14], [3.87, 3.326, 21.789], [5.555, 4.683, 19.989], [7.372, 7.111, 23.191], [0.376, 8.582, 21.795], [0.377, 5.859, 21.602], [7.365, 3.332, 21.795], [0.398, 0.968, 19.361], [0.376, 7.115, 23.185], [2.124, 9.7, 22.088], [3.877, 5.855, 21.606], [3.919, 0.871, 19.498], [1.807, 7.34, 16.342], [7.378, 7.475, 17.687], [7.368, 1.865, 23.186], [9.128, 8.262, 23.617], [2.208, 7.326, 19.627], [0.256, 8.121, 18.258], [7.029, 4.845, 17.999], [6.449, 1.612, 15.203], [2.204, 2.054, 19.571], [5.058, 3.931, 13.743], [2.287, 4.698, 19.97], [6.837, 5.907, 12.988], [3.956, 7.54, 17.753], [5.083, 0.649, 16.217], [9.265, 4.874, 16.858], [5.587, 9.285, 15.852], [5.626, 2.068, 19.84], [4.709, 8.954, 14.177], [10.452, 8.424, 14.407], [4.068, 3.162, 12.315], [7.718, 5.998, 16.324], [9.328, 6.938, 15.365], [5.611, 8.789, 18.219], [10.171, 0.508, 16.29], [8.071, 2.018, 13.078], [0.258, 4.135, 14.732], [5.64, 3.428, 18.542]]}, "structure_after_r2SCAN": {"cell_angstrom": [10.5, 10.5, 29.0], "elements": "Si Si O O O Si O Si Si O O Si O O Si O O O O O O Si O O Si Si Si Si O O O Si O O O O Si O Si O O O O O Si O O O Si O O Si O Si O O Si O O O Si O Si O O O O O Si O Si O O O O Hf O Hf O Hf O O Hf O Hf Hf O O Hf O O O Hf O Hf O Hf O O O Hf O Hf O Hf Hf O Hf O O O O O O O O O O O O Hf O O O O Hf Hf O O Hf O O O Hf Hf Hf O Hf O O Hf O O O O O O O O O O Sc O O O Sc Sc Sc Sc O Sc Ti O O Ti", "tags": "011011000100011110110110101111011001110111111100100100111010000011000100212111112222122221121212211111221112212111212121221212121222212221112211111111111111111111111", "positions_angstrom": [[5.265, 9.789, 6.439], [7.549, 5.75, 9.469], [2.378, 4.433, 13.054], [4.364, 3.748, 6.843], [4.986, 3.945, 10.878], [1.843, 3.941, 14.552], [2.082, 4.79, 7.494], [4.171, 7.804, 8.452], [0.012, 1.104, 7.166], [1.015, 6.697, 13.728], [4.382, 6.175, 8.171], [0.307, 8.926, 6.174], [2.952, 1.602, 7.649], [8.72, 0.324, 11.166], [8.993, 9.219, 11.407], [7.546, 4.179, 14.633], [5.83, 5.996, 15.368], [5.263, 8.869, 7.816], [7.213, 2.431, 10.569], [7.646, 8.487, 12.048], [6.665, 4.502, 8.964], [3.715, 7.939, 11.532], [1.809, 2.931, 9.4], [0.81, 10.486, 6.277], [7.807, 2.512, 14.594], [8.231, 9.89, 6.411], [1.581, 5.84, 12.502], [6.661, 7.226, 11.857], [2.288, 2.43, 14.855], [0.473, 2.992, 17.847], [0.596, 0.721, 8.664], [6.24, 5.038, 14.1], [0.985, 10.57, 14.659], [3.448, 6.298, 5.803], [4.139, 8.991, 5.513], [8.589, 5.242, 10.606], [2.243, 0.935, 14.204], [3.231, 9.376, 12.157], [2.056, 1.378, 8.982], [3.68, 0.334, 14.641], [9.287, 8.416, 9.998], [10.122, 9.015, 12.522], [6.598, 6.78, 10.308], [4.624, 1.223, 11.911], [9.965, 4.4, 10.557], [2.74, 6.694, 11.737], [1.498, 8.148, 5.383], [10.365, 4.466, 8.97], [8.437, 1.904, 11.482], [6.758, 9.815, 5.752], [2.825, 8.132, 7.594], [6.051, 3.297, 9.869], [8.307, 6.558, 8.263], [2.994, 7.885, 5.986], [3.953, 8.149, 9.976], [2.773, 0.487, 10.099], [3.27, 0.44, 11.624], [8.932, 0.849, 6.802], [0.55, 5.232, 11.425], [9.318, 9.075, 5.485], [3.603, 5.219, 7.064], [0.397, 2.699, 7.055], [4.455, 2.186, 7.45], [5.073, 0.924, 6.613], [2.19, 1.237, 12.585], [9.714, 2.884, 11.097], [5.297, 2.321, 8.849], [10.45, 8.149, 7.592], [1.056, 3.74, 8.164], [5.198, 7.886, 12.218], [9.045, 8.014, 8.422], [8.076, 9.159, 7.844], [2.202, 6.13, 23.439], [4.044, 5.201, 17.803], [9.198, 6.13, 23.436], [8.942, 9.158, 18.049], [9.423, 0.858, 17.81], [3.972, 6.47, 19.414], [9.501, 9.617, 15.972], [7.542, 1.168, 19.397], [9.191, 3.321, 23.495], [2.196, 0.88, 23.445], [0.449, 2.172, 23.073], [0.452, 0.918, 21.49], [0.391, 5.952, 15.84], [9.204, 10.009, 21.976], [9.202, 0.881, 23.447], [0.448, 3.644, 21.687], [3.95, 7.42, 23.072], [7.204, 10.32, 17.921], [9.027, 7.598, 19.545], [5.699, 8.57, 23.499], [7.377, 6.454, 19.396], [5.695, 0.88, 23.432], [2.228, 9.068, 17.972], [7.457, 0.913, 21.489], [2.2, 4.758, 21.968], [1.017, 5.606, 17.826], [1.268, 0.341, 17.385], [7.311, 2.686, 17.95], [9.073, 3.729, 18.2], [9.241, 2.367, 19.762], [9.195, 4.755, 21.97], [7.436, 6.166, 21.49], [0.408, 6.705, 19.417], [2.316, 3.916, 18.175], [9.139, 2.086, 15.418], [5.692, 4.76, 21.972], [2.202, 3.322, 23.496], [4.037, 10.421, 17.758], [2.2, 8.572, 23.498], [5.695, 7.558, 19.551], [2.191, 10.285, 19.746], [5.613, 10.296, 19.853], [7.454, 8.89, 21.687], [9.225, 5.086, 19.703], [5.695, 6.128, 23.45], [9.18, 10.223, 19.855], [3.938, 0.911, 21.484], [2.52, 4.877, 15.71], [5.7, 10.002, 21.968], [5.692, 3.32, 23.496], [4.256, 2.63, 17.69], [3.951, 8.887, 21.679], [3.85, 7.63, 14.414], [3.944, 2.171, 23.066], [3.661, 6.611, 16.039], [3.947, 3.634, 21.671], [5.624, 4.974, 19.867], [7.449, 7.42, 23.074], [0.452, 8.89, 21.677], [0.454, 6.168, 21.485], [7.442, 3.64, 21.677], [0.482, 1.246, 19.25], [0.452, 7.424, 23.068], [2.201, 10.008, 21.97], [3.954, 6.164, 21.488], [3.993, 1.153, 19.39], [1.819, 7.598, 16.165], [7.463, 7.723, 17.569], [7.445, 2.174, 23.068], [9.205, 8.57, 23.499], [2.279, 7.613, 19.516], [0.333, 8.376, 18.146], [7.087, 5.109, 17.883], [6.458, 1.83, 15.147], [2.286, 2.342, 19.46], [5.047, 4.068, 13.718], [2.346, 4.996, 19.854], [6.83, 6.016, 12.911], [3.994, 7.811, 17.619], [5.065, 0.907, 16.147], [9.302, 5.117, 16.735], [5.644, 9.54, 15.79], [5.702, 2.362, 19.738], [4.827, 9.185, 14.094], [10.582, 8.6, 14.367], [4.1, 3.156, 12.339], [7.761, 6.246, 16.202], [9.393, 7.17, 15.26], [5.678, 9.052, 18.09], [10.222, 0.743, 16.189], [8.057, 2.1, 13.032], [0.308, 4.269, 14.677], [5.723, 3.698, 18.434]]}, "run_times": ["melt and quench of 2 cells with the learned potential PET-MAD, 64 runs (165 atoms): 2,443 to 5,454 s each on 4 vCPUs (AMD EPYC, Intel Xeon).", "r²SCAN relaxation, 128 runs (165 atoms): 82 to 1,142 s each on 16 vCPUs (AMD EPYC, Intel Xeon).", "HSE06 single point, 4 runs (165 atoms): 401 to 666 s each on 16 vCPUs (AMD EPYC)."]}